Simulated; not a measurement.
{"formula": "Ni14CuSn", "space_group": "Amm2", "property": "Bader charges", "method": {"name": "r²SCAN, with Bader's analysis of the density", "program": "our DFT code", "known_error": "In our tests on over 100 crystals, our DFT code's and VASP's mean charges of an element differed by 0.01 e in the median, and by about 0.3 e at most, in perchlorates, where our DFT code's match a calculation with all the electrons."}, "notes": ["Sites are numbered by element in the order of the structure's list, and are given only where an element's atoms differ by 0.05 e or more.", "A Bader charge is not an oxidation state: in a salt it's usually smaller, and in an alloy it also counts how the atoms share the space.", "Our own script averages the atoms' charges, and gives any maximum of the density on a bond between two like atoms of a non-metal or metalloid to those atoms.", "Electrons between the atoms, as in an electride, count as an atom's unless the density has a maximum there.", "The values leave out spin–orbit coupling.", "The remaining notes are on the crystal's structure and ground state.", "r²SCAN can give a metal moments that are too large, or that the real one lacks, and can choose the wrong order."], "values": {"mean_charges_e": {"Ni": -0.04, "Cu": -0.04, "Sn": 0.55}, "charges_of_unlike_sites_e": {"Ni1": 0.01, "Ni2": 0.01, "Ni3": -0.04, "Ni4": 0.02, "Ni5": -0.01, "Ni6": -0.15, "Ni7": -0.04}, "mean_basin_volumes_Å3": {"Ni": 11.0, "Cu": 10.9, "Sn": 14.0}}, "structure": {"cell": {"a": 8.209, "b": 5.025, "c": 8.653}, "sites": [["Ni", "2a", 0, 0, 0], ["Ni", "2a", 0, 0, 0.5004], ["Ni", "4c", 0.2415, 0, 0.1642], ["Ni", "4c", 0.2473, 0, 0.6664], ["Ni", "4d", 0, 0.2493, 0.7487], ["Ni", "4e", 0.5, 0.2501, 0.084], ["Ni", "8f", 0.2402, 0.2462, 0.9181], ["Cu", "2b", 0.5, 0, 0.8357], ["Sn", "2b", 0.5, 0, 0.3345]], "relaxed_in": "r²SCAN", "starting_structure": "a calculated one from the Alexandria database"}, "ground_state": {"method": "r²SCAN", "program": "our DFT code", "energy_above_hull_meV_per_atom": 73, "magnetic_order": "ferromagnetic"}, "run_times": {"this_property": ["Our DFT code, r²SCAN single point with Bader charges (16 atoms, 1,200 k-points, spin-polarised): 8.7 min on 16 vCPUs (Intel Xeon)."]}}